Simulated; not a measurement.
{"formula": "MgPd6Cu2", "space_group": "P-3m1", "property": "orbital make-up of the electronic states", "method": {"name": "r²SCAN, with Löwdin's projections of the states", "program": "our DFT code", "known_error": "In our tests on 61 crystals, our DFT code and VASP agreed within 0.05 eV on a centre and 1 point on a share nine times in ten, but another choice of orbitals often changes a share by 10 to 60% of itself, and typically moves a centre by 0.1 eV, or by 0.3 for an early metal's d and 0.7 for a metal's p."}, "notes": ["Our DFT code projects the states on free atoms' orbitals, made orthogonal by Löwdin's method, and our own script averages over energy, so counts and shares are approximate.", "A shell's centre is the mean energy of the middle 80% of its filled states, over all its element's atoms, and its marks are the means around their 10% and 90% points. Its count includes its share of the bonds, so a formally empty shell has one too.", "Energies are from the Fermi level, and states are counted down to −12 eV. A shell may have gaps between its marks, so its centre is a mean and needn't be a level. Weight in a distant band can pull a mark far out, and the centre too.", "Densities of states are of both spins, and are converged to about 5%, except beside narrow peaks and in dips. Those at the Fermi level are averaged over about 0.1 eV, so beside a steep edge they take in its tail.", "The rest of the states lies in shells that aren't named, such as most elements' outer s, or in no orbital, as between the atoms. Most metals' empty p shells aren't projected on, so their neighbours' counts and shares take in part of that weight."], "values": {"filled_shells": {"Pd 4d": {"electrons_per_atom": 9.5, "centre_eV": -2.45, "lower_mark_eV": -4.3, "upper_mark_eV": -0.6}, "Cu 3d": {"electrons_per_atom": 9.8, "centre_eV": -1.97, "lower_mark_eV": -3.6, "upper_mark_eV": -0.9}}, "states_at_the_fermi_level_per_eV_per_atom": 0.79, "mean_states_per_eV_per_atom_in_ranges_from_the_fermi_level": {"−1.5 to 0 eV": 2.09, "−0.3 to 0 eV": 1.0, "0 to 0.3 eV": 0.34, "0 to 1.5 eV": 0.3}, "shares_at_the_fermi_level_percent": {"Pd 4d": 80, "Cu 3d": 11, "the rest": 10}, "states_at_the_fermi_level_per_eV_per_atom_of_its_element": {"Pd 4d": 0.94, "Cu 3d": 0.38}}, "structure": {"cell": {"a": 4.339, "c": 7.907}, "sites": [["Mg", "1a", 0, 0, 0], ["Pd", "2c", 0, 0, 0.3236], ["Pd", "2d", "1/3", "2/3", 0.1093], ["Pd", "2d", "1/3", "2/3", 0.451], ["Cu", "2d", "1/3", "2/3", 0.7763]], "relaxed_in": "r²SCAN", "starting_structure": "a calculated one from the Alexandria database"}, "ground_state": {"method": "r²SCAN", "program": "our DFT code", "energy_above_hull_meV_per_atom": 58, "magnetic_order": "none"}, "notes_on_the_results": {"notes": ["Within 1.5 eV of the Fermi level the density of states, per eV and atom and averaged over about 0.1 eV, is highest (3.46) at −1.35 eV. It stays above half of that from −1.68 to −0.53 eV, which reaches beyond those 1.5 eV. Within 1.5 eV of the Fermi level it is lowest (0.25) at the upper end of that range.", "The remaining notes are on the crystal's structure and ground state.", "Another structure of this formula, one from Alexandria in space group P4_2/mnm, lies 33 meV per atom below the crystal."]}, "run_times": {"this_property": ["Our DFT code, r²SCAN single point with density of states (9 atoms, 500 k-points, 2,916-point k-mesh for the density of states): 28 s on 16 vCPUs (Intel Xeon)."]}}